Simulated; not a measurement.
{"formula": "Ba3Al2Bi4", "space_group": "C2/c", "property": "refractive index and optical absorption", "method": {"name": "r²SCAN with spin–orbit coupling, by independent particles, with the shift that would give HSE06's gap without the coupling, and without excitons, local fields or phonons", "program": "dft", "known_error": "In our tests it missed 15 measured gaps of compounds of Tl, Pb or Bi by 0.4 eV on average, mostly too low, and eight refractive indices were 4% too high."}, "notes": ["Each transition is smeared by 0.1 eV, which limits how well an onset is placed.", "The remaining notes are on the crystal's structure and ground state.", "The ground state's two gaps alone don't show whether spin–orbit coupling has inverted the bands.", "Without spin–orbit coupling, the gap in r²SCAN+rVV10 of a compound of Pb, Bi or Po can be far wider than the real one, as it is in PbTe and Bi₂Te₃.", "With spin–orbit coupling a gap in r²SCAN+rVV10 is usually too narrow, unless the bands are inverted, so it needn't be nearer the real one than the gap without."], "values": {"refractive_index_at_long_wavelengths": 3.77, "electronic_permittivity": 14.2, "refractive_index_at_589_nm": 3.72, "refractive_index_at_589_nm_by_polarisation": {"at 42° from a": 3.51, "at 43° from c": 3.76, "along b": 3.87}, "birefringence_at_long_wavelengths": 0.256, "birefringence_at_589_nm": 0.366, "abbe_number": null, "onset_of_direct_absorption_at_1_per_μm_eV": 0.38, "onset_above_band_gap_eV": 0.0, "onset_of_direct_absorption_at_10_per_μm_eV": 1.36, "direct_absorption_at_589_nm_per_μm": 33, "efficiency_of_an_ideal_solar_cell_0.5_μm_thick_by_direct_absorption_percent": 7.5}, "structure": {"cell": {"a": 15.232, "b": 11.763, "c": 7.589, "beta": 90.78}, "sites": [["Ba", "4e", 0, 0.0995, 0.25], ["Ba", "8f", 0.125, 0.3744, 0.5438], ["Al", "8f", 0.2057, 0.1227, 0.9296], ["Bi", "8f", 0.1155, 0.3228, 0.029], ["Bi", "8f", 0.1589, 0.0838, 0.5816]], "relaxed_in": "r²SCAN+rVV10", "starting_structure": "a guess, made by putting other elements into a known structure and scaling its cell"}, "ground_state": {"method": "r²SCAN+rVV10", "program": "dft", "energy_above_hull_meV_per_atom": 30, "magnetic_order": "none"}, "notes_on_the_results": {"notes": ["Every transition is moved up by 0.08 eV, which without the coupling would make the least direct gap 0.79 eV, as in HSE06. The coupling narrows r²SCAN's least direct gap by 0.41 eV, to 0.30 eV, which the shift makes 0.38 eV. It narrows r²SCAN's band gap by 0.42 eV, and the same change turns the 0.79 eV in HSE06 into 0.37 eV.", "Some polarisation reaches 1 per μm at 0.38 eV, and at 0.80 eV all of them do, a spread of 0.42 eV. The first polarisation lies at 23° from c and the last along a, 68° apart. In between, the strongest absorption falls back to 0.85 per μm, at 0.55 eV.", "Up to 7 eV, the mean ε₂, smoothed by 0.1 eV, has a peak of 13 at 3.0 eV.", "Light of 589 nm lies above the direct gap, so the index there is the real part of a complex one, which we haven't tested and which can change fast with the wavelength. The mean index doesn't rise from 656 nm to 486, where it is 3.87 and 3.55, so it has no Abbe number.", "Sunlight (AM1.5G) offers 67.3 mA/cm² above the band gap of 0.37 eV, of which a film 500 nm thick on a mirror, with no reflection at its front, absorbs 61.7. With only the radiative loss of a perfect absorber with that gap, a film's efficiency would be 7.5%.", "Without the coupling, by the same functional and shift, absorption would reach 1 per μm at 1.15 eV, which is 0.36 eV above its band gap of 0.79 eV; the spread between polarisations would be 0.42 eV; at 589 nm the absorption would be 31 per μm and the index 4.20; a film's efficiency would be 21.3%."]}, "run_times": {"this_property": ["r²SCAN single point (18 atoms, 16 k-points): 15 s on 4 vCPUs (Intel Xeon).", "r²SCAN single point (18 atoms, 72 k-points): 11 s on 16 vCPUs (AMD EPYC).", "r²SCAN single point with band energies, 2 runs (18 atoms, 32 k-points): 10 s (bands at 12 k-points) and 24 s (bands at 80 k-points) on 16 vCPUs (AMD EPYC).", "HSE06 single point with band energies (18 atoms, 16 k-points, bands at 1 k-point): 24 s on 32 vCPUs (AMD EPYC).", "r²SCAN+SOC single point with band energies (18 atoms, 24 k-points, with a search for the band edges over many further k-points): 37 s on 16 vCPUs (AMD EPYC).", "r²SCAN+SOC ground state and band symmetries (18 atoms, 4×4×4 k-mesh): 9.2 min on 16 vCPUs (Intel Xeon).", "r²SCAN+SOC single point with independent-particle optics (18 atoms, 36 k-points, 288-point k-mesh for the optics, 480 bands): 11 min on 16 vCPUs (AMD EPYC).", "r²SCAN single point with independent-particle optics, 2 runs (18 atoms, 240 bands): 63 s (54 k-points, k·p interpolation between the k-points) and 70 s (36 k-points, 288-point k-mesh for the optics) on 16 vCPUs (AMD EPYC).", "Together these used 6.6 vCPU-hours."]}}